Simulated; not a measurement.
{"formula": "Rb4LiF6", "space_group": "Cc", "property": "electric field gradients and quadrupole couplings", "method": {"name": "r²SCAN", "program": "dft", "known_error": "In our tests on 74 crystals, none a known magnet or with a U, 83 quadrupole couplings lay typically 10% from the measured ones, but small ones can be far off, and in four salts with nearly degenerate d orbitals Fe's Mössbauer splittings were mostly 1.6 to 3 times too large."}, "notes": ["The gradients are for atoms at rest. Vzz is the tensor's principal value of largest size. A coupling is the size of eQVzz/h, for the isotope's tabulated quadrupole moment Q (Stone, IAEA, INDC(NDS)-0833, 2021). A site's number counts its element's sites in the structure's order.", "The gradients are those of the magnetic state, whose order, uneven filling of the orbitals or slight distortion can give a site a gradient or an asymmetry that the structure's symmetry forbids. Where it makes a site's atoms differ, the largest is given. An NQR line leaves out the hyperfine field of that order, which would split it.", "The remaining notes are on the crystal's structure and ground state.", "Where the moments lie on non-metals, the gap in r²SCAN can be far narrower than a hybrid functional's.", "r²SCAN can choose the wrong magnetic order, or give one to a crystal that really has none."], "caution": "Some of these results are doubtful; see the notes after them.", "values": {"sites": {"Rb1": {"Vzz_1e21_V_per_m2": 7.86, "asymmetry": 0.96, "isotope": "87Rb", "quadrupole_coupling_size_MHz": 25.4, "highest_NQR_line_MHz": 14.5}, "Rb2": {"Vzz_1e21_V_per_m2": 8.52, "asymmetry": 0.54, "isotope": "87Rb", "quadrupole_coupling_size_MHz": 27.5, "highest_NQR_line_MHz": 14.4}, "Rb3": {"Vzz_1e21_V_per_m2": -7.39, "asymmetry": 1.0, "isotope": "87Rb", "quadrupole_coupling_size_MHz": 23.8, "highest_NQR_line_MHz": 13.8}, "Rb4": {"Vzz_1e21_V_per_m2": 8.85, "asymmetry": 0.68, "isotope": "87Rb", "quadrupole_coupling_size_MHz": 28.6, "highest_NQR_line_MHz": 15.4}, "Li": {"Vzz_1e21_V_per_m2": 0.21, "asymmetry": 0.3, "Vzz_axis": "at 76° to its shortest bond (to F)", "isotope": "7Li", "quadrupole_coupling_size_MHz": 0.207, "highest_NQR_line_MHz": 0.105}, "F1": {"Vzz_1e21_V_per_m2": -1.44, "asymmetry": 0.68}, "F2": {"Vzz_1e21_V_per_m2": -1.55, "asymmetry": 0.52}, "F3": {"Vzz_1e21_V_per_m2": -0.92, "asymmetry": 0.86}, "F4": {"Vzz_1e21_V_per_m2": 24.0, "asymmetry": 0.02}, "F5": {"Vzz_1e21_V_per_m2": 22.9, "asymmetry": 0.08}, "F6": {"Vzz_1e21_V_per_m2": 2.72, "asymmetry": 0.23}}}, "structure": {"cell": {"a": 13.739, "b": 6.393, "c": 11.419, "beta": 109.65}, "sites": [["Rb", "4a", 0, 0.0424, 0], ["Rb", "4a", 0.0555, 0.415, 0.7769], ["Rb", "4a", 0.2309, 0.3962, 0.598], ["Rb", "4a", 0.3241, -0.0673, 0.4122], ["Li", "4a", 0.2482, 0.0942, 0.1513], ["F", "4a", 0.0271, 0.3787, 0.4862], ["F", "4a", 0.1573, 0.0559, 0.7041], ["F", "4a", 0.179, 0.2144, 0.0037], ["F", "4a", 0.2792, 0.4701, 0.3642], ["F", "4a", 0.3461, 0.2886, 0.2694], ["F", "4a", 0.3604, 0.0643, 0.6544]], "relaxed_in": "r²SCAN", "starting_structure": "a calculated one from the Alexandria database"}, "ground_state": {"method": "r²SCAN", "program": "dft", "energy_above_hull_meV_per_atom": 81, "magnetic_order": "ferromagnetic", "kind_of_order_is_decided_in_this_method": false}, "notes_on_the_results": {"notes": ["Where the asymmetry is near 1, Vzz's sign and axis say little.", "The remaining notes are on the crystal's structure and ground state.", "The crystal's relaxation moved far from the starting structure.", "The magnetic order is undecided, since the lowest states are too close to rank with confidence."]}, "run_times": {"this_property": ["r²SCAN single point with electric field gradients (22 atoms, 98 k-points, spin-polarised): 45 s on 16 vCPUs (Intel Xeon)."]}}